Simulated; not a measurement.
{"formula": "Ta5RuRh4", "space_group": "P4/mmm", "property": "Bader charges", "method": {"name": "r²SCAN, with Bader's analysis of the density", "program": "our DFT code", "known_error": "In our tests on over 100 crystals, our DFT code's and VASP's mean charges of an element differed by 0.01 e in the median, and by about 0.3 e at most, in perchlorates, where our DFT code's match a calculation with all the electrons."}, "notes": ["A Bader charge is not an oxidation state: in a salt it's usually smaller, and in an alloy it also counts how the atoms share the space.", "Our own script averages the atoms' charges, and gives any maximum of the density on a bond between two like atoms of a non-metal or metalloid to those atoms.", "Electrons between the atoms, as in an electride, count as an atom's unless the density has a maximum there.", "The values leave out spin–orbit coupling."], "values": {"mean_charges_e": {"Ta": 1.11, "Ru": -1.13, "Rh": -1.1}, "mean_basin_volumes_Å3": {"Ta": 13.8, "Ru": 17.1, "Rh": 17.7}}, "structure": {"cell": {"a": 2.894, "c": 18.708}, "sites": [["Ta", "1a", 0, 0, 0], ["Ta", "2g", 0, 0, 0.2018], ["Ta", "2g", 0, 0, 0.4042], ["Ru", "1d", 0.5, 0.5, 0.5], ["Rh", "2h", 0.5, 0.5, 0.1011], ["Rh", "2h", 0.5, 0.5, 0.3033]], "relaxed_in": "r²SCAN", "starting_structure": "a calculated one from the Alexandria database"}, "ground_state": {"method": "r²SCAN", "program": "our DFT code", "energy_above_hull_meV_per_atom": 58, "magnetic_order": "none"}, "run_times": {"this_property": ["Our DFT code, r²SCAN single point with Bader charges (10 atoms, 576 k-points): 34 s on 4 vCPUs (AMD EPYC)."]}}